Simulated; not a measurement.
{"formula": "Li4TeO5", "space_group": "P-1", "property": "surface energy and band edges", "of": {"face": "(-1 1 1)", "termination": "Li, with Li at 0.09 Å and O at 0.22 Å beneath it as cut"}, "method": {"name": "r²SCAN on a slab, with HSE06 for the band edges that are marked so", "program": "dft", "known_error": "In our tests on ten faces, ionisation energies were on average 0.4 eV off in HSE06 and 0.8 in r²SCAN, and up to 1.1 and 1.7 too low (MgO), and seven faces' affinities 0.3 and 0.4 eV off on average, and up to 0.9 and 1.2; the surface energy is untested."}, "notes": ["The band edges are the crystal's own, and leave out the face's states in the gap.", "The cut breaks 25.9 Li–O (2.02 to 2.34 Å) and 3.7 Te–O (2.04 Å) bonds per nm², for the two new faces together.", "The slab is bare and stoichiometric. A learned potential (PET-OMat) chose its cut and starting positions, from which r²SCAN relaxed it, with its middle held. A reconstruction may have been missed.", "The values leave out spin–orbit coupling.", "The remaining notes are on the crystal's structure and ground state.", "The gap in r²SCAN is typically 20 to 30% too narrow, by our tests."], "values": {"surface_energy_J_per_m2": 0.78, "ionisation_energy_eV": 6.33, "electron_affinity_eV": 2.58, "ionisation_energy_hse06_eV": 7.15, "electron_affinity_hse06_eV": 2.25, "gap_at_face_eV": 3.48, "empty_surface_states_below_conduction_bottom_eV": 0.27, "tensile_surface_stress_averaged_over_directions_N_per_m": 0.7, "outer_atoms_move_out_from_slab_middle_A": {"Li": -0.15}}, "structure": {"cell": {"a": 5.1, "b": 5.162, "c": 7.749, "alpha": 107.7, "beta": 101.99, "gamma": 101.72}, "sites": [["Li", "1a", 0, 0, 0], ["Li", "1f", 0.5, 0, 0.5], ["Li", "2i", 0.0739, 0.196, 0.6813], ["Li", "2i", 0.2043, 0.3861, 0.3961], ["Li", "2i", 0.271, 0.6058, 0.1127], ["Te", "2i", 0.3911, 0.7893, 0.788], ["O", "2i", 0.0755, 0.6101, 0.847], ["O", "2i", 0.1636, 0.817, 0.5725], ["O", "2i", 0.2812, 0.0097, 0.2494], ["O", "2i", 0.3677, 0.1688, 0.9561], ["O", "2i", 0.449, 0.4384, 0.6694]], "relaxed_in": "r²SCAN", "starting_structure": "a measured one from the Crystallography Open Database", "slab": {"atoms": 120, "thickness_A": 20.2, "surface_cell": {"a": 6.48, "b": 8.35, "gamma": 89.7}}}, "ground_state": {"method": "r²SCAN", "program": "dft", "energy_above_hull_meV_per_atom": 0, "magnetic_order": "none"}, "run_times": {"this_property": ["The learned potential PET-OMat, first guess at the structure, which DFT may not use (20 atoms): 22 s on 4 vCPUs (AMD EPYC).", "The learned potential PET-OMat, screening and relaxations of candidate slabs, 5 runs: from 2.0 min (at most 128 atoms, 1 face) to 15 min (at most 128 atoms, 18 faces) on 16 vCPUs (AMD EPYC), summing to 26 min.", "r²SCAN relaxation in a fixed cell, 8 runs (cell with vacuum): from 26 s (80 atoms, 6 k-points, 7 steps) to 2.3 min (160 atoms, 6 k-points, 9 steps) on 16 vCPUs (AMD EPYC), summing to 7.8 min.", "r²SCAN single point, 13 runs: from 5 s (20 atoms, 96 k-points) to 71 s (160 atoms, 6 k-points, cell with vacuum) on 16 vCPUs (AMD EPYC), summing to 6.9 min.", "r²SCAN single point (20 atoms, 72 k-points): 11 s on 4 vCPUs (AMD EPYC).", "r²SCAN single point with band energies, 4 runs (cell with vacuum): from 95 s (120 atoms, 12 k-points, bands at 20 k-points) to 2.2 min (160 atoms, 8 k-points, bands at 17 k-points) on 16 vCPUs (AMD EPYC), summing to 7.4 min.", "r²SCAN single point with band energies, 2 runs (20 atoms, bands at 1 k-point): 9 s (40 k-points) and 10 s (48 k-points) on 4 vCPUs (AMD EPYC).", "HSE06 single point with band energies (20 atoms, 40 k-points, bands at 1 k-point): 14 s on 16 vCPUs (AMD EPYC).", "HSE06 single point, 3 runs (cell with vacuum): from 41 s (100 atoms, 2 k-points) to 1.8 min (100 atoms, 4 k-points) on 16 vCPUs (AMD EPYC), summing to 3.3 min.", "Together these used 14 vCPU-hours.", "These runs were for 4 cuts of its faces together."]}}